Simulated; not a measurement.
{"formula": "Al7BN8", "space_group": "Cm", "property": "core-level shift in X-ray photoemission", "of": {"line": "B 1s", "reference": "ZrB₂, in space group 191"}, "method": {"name": "r²SCAN without spin–orbit coupling, with a core electron taken out of one atom in a supercell of 64 atoms, and the valence electrons relaxed (ΔSCF). Our own script subtracts the reference crystal's result", "program": "VASP 6.6.1, with our DFT code and pydefect 0.10.1 for a charged supercell's images", "known_error": "In our tests on 31 lines of mostly covalent crystals with a gap and no oxygen or halogen, it missed the measured shifts by 0.3 eV on average, usually too high, and by about 0.9 in diamond, AlN and ZnS, while in ionic oxides most shifts were about 1 eV too high."}, "notes": ["The hole leaves the supercell charged. The screening part includes a correction of +0.56 eV for its periodic images, with the electrons' permittivity of 4.3 to 4.4 that our DFT code gives in r²SCAN.", "Counted from the valence band's top, as the known error's measurements of such crystals are too, a shift tells as much of that top as of the atom's charge. Counted from the Fermi level, as most spectra are, the line would lie higher by up to that top's real distance from the conduction band. The top is r²SCAN's, whose error differs between kinds of state, so a small shift between two crystals with unlike tops may be the functional's.", "A positive shift is a higher binding energy than the reference's. The initial-state part is from the level's depth in the ground state, and the screening part is positive where the hole is screened less well than in the reference. Satellites, vibrations and surfaces are left out.", "The level's depth is from the crystal's own cell, and the screening part from two runs of the supercell with the same settings, with the hole and without. There the hole's atom is a species of its own, and the others may have softer PAW files.", "The reference was calculated at its measured structure.", "The remaining notes are on the crystal's structure and ground state.", "The gap in r²SCAN is typically 20 to 30% too narrow, by our tests."], "structure": {"cell": {"a": 9.765, "b": 6.091, "c": 7.182, "beta": 132.7}, "sites": [["Al", "2a", 0, 0, 0], ["Al", "2a", 0.0951, 0, 0.6771], ["Al", "2a", 0.5158, 0, 0.004], ["Al", "4b", 0.2637, 0.2519, 0.5113], ["Al", "4b", 0.3422, 0.2446, 0.1726], ["B", "2a", 0.5887, 0, 0.6741], ["N", "2a", 0.3235, 0, 0.0039], ["N", "2a", 0.4203, 0, 0.6709], ["N", "2a", 0.7938, 0, 0.9766], ["N", "2a", 0.9055, 0, 0.6749], ["N", "4b", 0.0727, 0.2707, 0.5221], ["N", "4b", 0.1504, 0.2458, 0.1743]], "relaxed_in": "r²SCAN", "starting_structure": "an ordered model of a disordered alloy, made by putting other elements into a structure from the Materials Project or the Crystallography Open Database and relaxing it with the learned potential PET-OMat"}, "values": {"binding_energy_from_the_valence_band_top_eV": 189.3, "binding_energy_shift_eV": 1.4, "initial_state_part_eV": -0.08, "screening_part_eV": 1.49, "counted_from": "the valence band's top", "reference_counted_from": "the Fermi level"}, "ground_state": {"method": "r²SCAN", "program": "our DFT code", "energy_above_hull_meV_per_atom": 136, "magnetic_order": "none"}, "run_times": {"this_property": ["Our DFT code, r²SCAN DFPT permittivity and Born charges with their ground state (16 atoms, 4×4×4 k-mesh, 4×4×4 k-mesh for the density and further k-points of its own for the field's response): 9 s on 16 vCPUs (AMD EPYC).", "pydefect, image-charge correction: 1 s on 4 vCPUs (AMD EPYC).", "Its runs, timed or not, include those on its reference."]}}